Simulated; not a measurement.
{"formula": "La3Pd2PtSn3", "space_group": "P-62m", "property": "electric field gradients and quadrupole couplings", "method": {"name": "r²SCAN", "program": "our DFT code", "known_error": "These runs use's own PAW data, which differ from the ground state's."}, "notes": ["The gradients are for atoms at rest. Vzz is the tensor's principal value of largest size. A coupling is the size of eQVzz/h, for the isotope's tabulated quadrupole moment Q (Stone, IAEA, INDC(NDS)-0833, 2021).", "Spin–orbit coupling is left out, which can move the gradients at and beside Pt and Sn. In our tests it moved some heavy elements' by next to nothing, and Bi's in Bi₂Se₃ by over half.", "We haven't compared a gradient at Pt with measurement, so the known error doesn't cover it."], "caution": "Some of these results are doubtful; see the notes after them.", "values": {"sites": {"La": {"Vzz_1e21_V_per_m2": 3.34, "asymmetry": 0.73, "isotope": "139La", "quadrupole_coupling_size_MHz": 16.7, "highest_NQR_line_MHz": 3.37}, "Pd": {"Vzz_1e21_V_per_m2": 15.6, "asymmetry": 0.0, "isotope": "105Pd", "quadrupole_coupling_size_MHz": 249, "highest_NQR_line_MHz": 74.8}, "Pt": {"Vzz_1e21_V_per_m2": 4.16, "asymmetry": 0.0, "Vzz_axis": "along c"}, "Sn": {"Vzz_1e21_V_per_m2": 8.98, "asymmetry": 0.65}}}, "structure": {"cell": {"a": 7.709, "c": 4.195}, "sites": [["La", "3f", 0.4127, 0, 0], ["Pd", "2d", "1/3", "2/3", 0.5], ["Pt", "1a", 0, 0, 0], ["Sn", "3g", 0.7526, 0, 0.5]], "relaxed_in": "r²SCAN", "starting_structure": "a calculated one from the Open Quantum Materials Database"}, "ground_state": {"method": "r²SCAN", "program": "our DFT code", "energy_above_hull_meV_per_atom": 14, "magnetic_order": "none"}, "notes_on_the_results": {"notes": ["By Löwdin's projections in our DFT code, Pt's d orbitals hold 8.96 electrons, and dxy + dx²−y² − (dxz + dyz)/2 − dz² is +0.10, with z along the axis of Vzz. These counts move charge from anions to cations, so they compare only between sites with like neighbours, and to about 0.03 electron. A positive imbalance makes Vzz more positive, but uneven p orbitals, which aren't counted, often outweigh it.", "The gradient at Pd and Pt is what is left of large parts that cancel. In our repeats of gradients over 0.3 × 10²¹ V/m² that passed our other checks, our DFT code's and VASP's sizes differed by over a quarter at 3 of 36 sites of Pd.", "At La, Pd and Sn, a coarser mesh of k-points may change the gradient by up to a quarter, or by 0.04 × 10²¹ V/m² where it is small."]}, "run_times": {"this_property": ["Our DFT code, r²SCAN single point with electric field gradients (9 atoms, 2,420 k-points): 59 s on 4 vCPUs (AMD EPYC).", "Our DFT code, r²SCAN single point with electric field gradients on a coarser k-mesh as a check (9 atoms, 1,215 k-points): 62 s on 4 vCPUs (Intel Xeon).", "Our DFT code, r²SCAN single point (9 atoms, 588 k-points): 47 s on 4 vCPUs (AMD EPYC).", "Together these used 11 vCPU-minutes."]}}